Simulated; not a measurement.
{"formula": "YAlO3", "space_group": "Cmcm", "property": "lattice thermal conductivity", "of": {"temperature_K": 600}, "method": {"name": "the phonons' Boltzmann equation with three-phonon, four-phonon and isotope scattering, and wave-like tunnelling between branches, on forces from r²SCAN", "program": "The DFT code, phono3py 4.13 and FourPhonon 1.3, with our own scripts for the force constants", "known_error": "In our tests near 300 K, some in PBEsol, crystals that were too anharmonic for this method or had imaginary modes came out at 0.3 to 4 times the measured value."}, "notes": ["The crystal is taken as perfectly ordered, and any mixing of its elements on one kind of site, as in a solid solution, would usually lower the conductivity, and greatly if their masses differ widely.", "An element's sites are numbered in the order in which the structure lists them.", "Wavevectors q are in the reciprocal axes of the conventional cell.", "The remaining notes are on the crystal's structure and ground state.", "The gap in r²SCAN is typically 20 to 30% too narrow, by our tests."], "caution": "Some of these results are doubtful; see the notes after them.", "values": {"conductivity_W_per_m_K": null}, "structure": {"cell": {"a": 11.502, "b": 6.621, "c": 10.081}, "sites": [["Y", "4a", 0, 0, 0], ["Y", "8e", 0.3309, 0, 0], ["Al", "4c", 0, 0.3917, 0.25], ["Al", "8g", 0.1353, 0.8013, 0.25], ["O", "4c", 0, 0.9286, 0.25], ["O", "8f", 0, 0.3135, 0.0836], ["O", "8g", 0.1293, 0.5346, 0.25], ["O", "16h", 0.1775, 0.156, 0.588]], "relaxed_in": "r²SCAN", "starting_structure": "a calculated one from the Materials Project"}, "ground_state": {"method": "r²SCAN", "program": "dft", "energy_above_hull_meV_per_atom": 76, "magnetic_order": "none"}, "notes_on_the_results": {"notes": ["The conductivity isn't settled, since at 600 K the calculated widths of its phonons are on average 12.3% of their frequencies, and we trust this perturbation theory only up to 8%. The fitted force constants give no imaginary phonon.", "The solution itself came to 1.60 W/(m K), as a mean over directions. That and the figures below may be far off, and count as no values. In our tests, crystals that were too anharmonic mostly came out at 0.4 to 0.9 times their measured conductivities, but CuI at 4 times. The force constants were fitted to the forces in 48 randomly displaced supercells, with Born charges found by perturbation theory with r²SCAN.", "By direction, the solution came to 1.36 W/(m K) along a, 1.35 along b and 2.08 along c.", "The heat capacity is 2.93 MJ/(m³ K). In displacements as large as classical thermal motion's, the cubic forces are 20% of the harmonic ones. The strongest bonds set that figure, which says little of a loosely held atom. Over all the modes, most of which carry little heat, the phonons' widths are on average 12.3% of their frequencies. Four-phonon collisions make 21% of the scattering of those that carry the heat.", "Half of the heat is carried by phonons below 101 cm⁻¹, and nine tenths below 761, in a spectrum that reaches 952. Half is carried by free paths of over 1.1 nm, in modes that hold 1.9% of the heat capacity. Half is carried by phonons that are faster than 3.1 km/s, and half by those that live longer than 0.34 ps. These medians follow whichever modes still carry the heat, so more scattering can raise them.", "By frequency, in steps of 100 cm⁻¹ from zero, the shares of the heat are 50, 12, 5, 8, 7, 3, 2, 4 and 6%, with 3% above 900. By branch, counted from the lowest at each wavevector, the first 6 carry 16, 20, 5, 4, 4 and 1%, and the other 84 together 49%.", "These are the 8 modes with the largest shares of the heat on this mesh of 210 wavevectors, each with its number of equivalent wavevectors, its frequency, speed and lifetime, and their joint share: branch 2 at q = (0, 0, 1/5), ×2, 33 cm⁻¹, 4.9 km/s, 13 ps, 7.8%; branch 2 at q = (1/3, 0, 1/5), ×4, 47 cm⁻¹, 4.0 km/s, 3.4 ps, 3.3%; branch 1 at q = (1/3, 1/7, 0), ×4, 44 cm⁻¹, 3.4 km/s, 4.1 ps, 2.8%; branch 4 at q = (1/3, 0, 0), ×2, 61 cm⁻¹, 6.0 km/s, 2.0 ps, 2.8%; branch 1 at q = (0, 1/7, 0), ×2, 24 cm⁻¹, 3.4 km/s, 7.5 ps, 2.4%; branch 3 at q = (0, 0, 1/5), ×2, 49 cm⁻¹, 7.4 km/s, 1.6 ps, 2.2%; branch 1 at q = (1/3, 0, 0), ×2, 34 cm⁻¹, 3.4 km/s, 4.5 ps, 2.1%; branch 5 at q = (1/3, 1/7, 1/5), ×8, 99 cm⁻¹, 5.3 km/s, 0.38 ps, 1.1%. The modes nearest Γ also stand for the longer waves that the mesh misses, so their shares, and those of the lowest frequencies, depend on the mesh. The four-phonon rates are sampled at random, so the lifetime and share of a mode that is scattered mostly that way can be far off.", "It would be 14% higher without four-phonon scattering, the same with one isotope of each element, and the same by relaxation times, which treat every collision as resisting the flow. Tunnelling between modes gives 62% of it, or 0.99 W/(m K), which is left out of the shares of the heat above. Our own correction for the longest sound waves, which phono3py's mesh samples poorly, gives 4% of the conductivity. In grains of 100 nm, whose walls scatter every phonon, it is 1.55 W/(m K), or 97% as much. That includes 0.99 W/(m K) of tunnelling, which was calculated again with the walls' scattering added to the modes' widths. Of the heat in those grains, tunnelling aside, half is carried below 121 cm⁻¹ and nine tenths below 789, and the lowest three branches carry 38%. With tunnelling, the conductivity within such a grain is 1.34 W/(m K) along a, 1.33 along b and 1.99 along c. Tunnelling isn't calculated again for the mean values without four-phonon scattering and with one isotope of each element, but is held at 0.99 W/(m K).", "By the fitted force constants, the lowest optical mode at Γ is 21 cm⁻¹, with 78% of its kinetic energy on O (37% on O4 and 24% on O1) and 22% on Y (15% on Y1); and the lowest mode of the waves that double the cell, at the zone-boundary point q = (1, 0, 0), is 66 cm⁻¹, with 52% of its kinetic energy on Y (41% on Y1 and 11% on Y2) and 40% on O (17% on O3 and 16% on O4). Under 40 cm⁻¹ the fit can be off by tens of cm⁻¹, and can hide a weak instability. A mode can be low because its atoms are heavy, so these shares needn't show which atom is held most loosely.", "At 600 K its phonons are strongly damped. Heat then also shifts their frequencies, which is left out, and can change the value by a third or more.", "Its harmonic spectrum, by frozen waves, leaves it unsettled whether any mode is imaginary. The lowest came out at 3i cm⁻¹ at Γ.", "The remaining notes are on the crystal's structure and ground state.", "The crystal lies 76 meV per atom above another structure of this formula, one from the Materials Project in space group Pnma."]}, "run_times": {"this_property": ["Drawing of randomly displaced supercells: 3 s on 4 vCPUs (Intel Xeon).", "r²SCAN single point, 48 runs: from 7 s (150 atoms, 2 k-points) to 35 s (150 atoms, 6 k-points) on 16 vCPUs, summing to 12 min.", "r²SCAN single point, 4 runs: from 15 s (120 atoms, 1 k-point) to 16 s (90 atoms, 2 k-points) on 4 vCPUs (AMD EPYC), summing to 63 s.", "r²SCAN DFPT permittivity and Born charges with their ground state (30 atoms, 24 k-points, further k-points of its own for the field's response): 22 s on 16 vCPUs (AMD EPYC).", "phono3py and FourPhonon, phonon Boltzmann transport with three-phonon scattering and randomly sampled four-phonon processes, after a fit of force constants to given forces (30 atoms, 210 three-phonon q-points): 5.4 min on 16 vCPUs (Intel Xeon).", "Together these used 4.9 vCPU-hours."]}}